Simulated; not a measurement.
{"title": "CH₃F breaking the Si–O back bond of (*CH₂)(*O)₂SiF, on α-cristobalite SiO₂(101) with 4.9 single silanols per nm²", "sort": "cleavage of a back bond", "process": "chemical etching, by neutral molecules or atoms in a vacuum, with no ions, light or solvent", "equation": "(*CH₂)(*O)₂SiF + CH₃F(g) → (*CH₂)(*O)SiF₂ + *OCH₃", "notation": "A star marks an atom that is bound to the rest of the solid, a dot a dangling bond, and (g) one molecule or atom in the gas.", "surface": "α-cristobalite SiO₂(101) with 4.9 single silanols per nm². CH₂ took the place of one of the O atoms that bind the reacting atom to the solid. On the reacting Si atom, F took the place of OH.", "molecules": ["CH₃F, fluoromethane"], "series": [{"series": "A molecule breaks one of a surface atom's bonds (the proton's relay: none; the surface: α-cristobalite SiO₂(101) with 4.9 single silanols per nm²; the site: 1; the bond: to *O (a back bond); the atom's end groups: F; the atom's bonds to the solid: 3; the atom's replaced neighbours: 1 CH₂)", "what_changes": "the etchant", "here": "CH₃F"}, {"series": "A molecule breaks one of a surface atom's bonds (the etchant: CH₃F; the proton's relay: none; the surface: α-cristobalite SiO₂(101) with 4.9 single silanols per nm²; the site: 1; the atom's end groups: F; the atom's bonds to the solid: 3; the atom's replaced neighbours: 1 CH₂; the kind of bond: one to the solid)", "what_changes": "the bond", "here": "to *O (a back bond)"}, {"series": "A molecule breaks one of a surface atom's bonds (the etchant: CH₃F; the proton's relay: none; the surface: α-cristobalite SiO₂(101) with 4.9 single silanols per nm²; the site: 1; the atom's end groups: F; the atom's bonds to the solid: 3; the kind of bond: one to the solid)", "what_changes": "the atom's replaced neighbours, and where an atom has unlike bonds the one that breaks", "here": "1 CH₂, bond to *O (a back bond)"}], "method": {"slab": "The slab was cut from the bulk crystal, with two sheets of tetrahedra. Its lowest layers are held at the bulk's places, and their cut bonds are capped with H. Its top was annealed with the learned potential PET-MAD-S 1.6, and r²SCAN+rVV10 then chose among several forms. For this record DFT relaxed all but the 40 held atoms of the slab's 113 (Si₃₂CH₁₇O₆₂F), in a periodic cell of 12.86 by 12.86 Å at 99° (1.63 nm²) that is 25 Å high. The cell's sides and the held atoms' places were set beforehand, with our DFT code, another plane-wave PAW code.", "dft": "Plane-wave PAW DFT in VASP 6.6.1, with a cutoff of 500 eV, the Γ point alone, Gaussian smearing of 0.01 eV and a dipole correction. Each gas is one molecule in a box, at the same cutoff. The PAW datasets are VASP's C_GW_new, F_GW_new, H_GW, O_GW_new and Si, whose projectors are applied in real space on slabs. Structures were converged on r²SCAN+rVV10's own forces, to 0.03 eV/Å unless a doubt says otherwise, by our optimiser, in which a learned potential only chooses the next point. Each energy is then a single point from a fresh start, with its total moment held at a whole number. Where a closed shell on a slab had orbitals that polarise easily, or a narrow gap, a start with opposed moments was tried too, and a triplet if that won, if the gap was narrow or, in r²SCAN+rVV10, if one atom had filled and empty levels close together. A molecule with a small gap was tried at other total moments. Other methods began from r²SCAN+rVV10's moments, and on a slab kept an open shell's total. The lowest state is given, and that search can miss a lower one. The values in HSE06-D3(BJ), rev-vdW-DF2 and RPBE are such single points on r²SCAN+rVV10's structures, and not those methods' own minima or saddles. RPBE has no dispersion term, so can put a state that dispersion binds, as it does a large adsorbed molecule, far too high. Short launches in RPBE start each run, seed its spins, and print the charges of r²SCAN+rVV10's orbitals, which they then hold still. Their energies and forces, of which VASP can warn, aren't used. HSE06's exact exchange is on VASP's coarser grid (PRECFOCK = Fast), which by an estimate puts about 1% of such cases off by 0.02 to 0.05 eV, or over 10% of a small value.", "search": "Paths were searched with the potential PET-MAD (PET-MAD-S 1.6, learned from r²SCAN without spin), with D3(BJ) added. From 2 choices of reacting atoms it relaxed 202 poses with the bonds half made, tried to climb from 26 of them to saddles, and drove the bonds from 16 other starts, and found 8 paths, repeats included. 6 of the lowest paths were then tried in DFT. The record gives one that runs downhill from the gas if there is one, and otherwise the lowest, preferring those without side reactions. Each saddle has a negative curvature in DFT, and was followed down on both sides. A lower path, or another reaction altogether, may exist. Any barrier between the gas and the path's start wasn't searched for in DFT. Beside those counts, a second search from 25 new starts, with another learned potential, offered DFT two further paths. The lowest product was also sought by a second search, from new starts.", "clusters": "A value “on a cluster” is the slab's in HSE06-D3(BJ), plus the named method's less HSE06-D3(BJ)'s on C2H10F2O2Si2, which is cut from each structure around the reacting atoms, with H on its 5 cut bonds. A gas is its own cluster. Those runs are PySCF's, all-electron and scalar-relativistic (X2C), with density fitting and no counterpoise correction. The functionals are in x2c-TZVPPall with added diffuse functions, and the VV10 and rVV10 terms are evaluated on densities that were converged without them. CCSD(T) is on restricted Hartree–Fock orbitals in x2c-TZVPPall, with a frozen core, and without the empty natural orbitals that MP2 and HSE06 hardly fill. MP2 adds those orbitals and the step to x2c-QZVPPall with diffuse functions, without extrapolating. Whatever the cluster leaves out, such as most of a molecule's binding by dispersion, stays the hybrid's. As a test of the cut, the change from r²SCAN+rVV10 to HSE06-D3(BJ) in the barrier differs by 0.06 eV between cluster and slab, or 2% of that value. In six steps of deposition, ωB97M-V's values on a cluster lay a mean 0.07 eV (6%) from its values on the whole slab in our DFT code, mostly binding more, and 0.19 eV (25%) for one adsorption.", "zero_point_terms": "They are harmonic, from the vibrations of 13 atoms at and around the reacting bonds, with all the others held. DFT's are from central differences of 0.03 Å, which soften the turning of an X–H, so that a free H₂'s or HF's reads up to about 200i cm⁻¹. "}, "known_errors": ["Where 17 saddles from the same search were set against experiments, mostly for small molecules on silicon and metals, r²SCAN+rVV10's energy from the gas was off by 0.38 eV on average (70% of their mean size), and too low in 16. Against seven measured activation energies of eliminations from silanes, halodisilanes and germanes in the gas, r²SCAN+rVV10 with zero-point terms was off by 0.18 eV on average (8%), and missed our mark on the changes between like reactions (0.28 eV off, or about 100% of their mean size). On those molecules ωB97M-V (7%) and CCSD(T) (5%) met our marks. The highest step of one atom's removal didn't predict the measured activation energies of eight whole etches of Si and SiO₂, and missed our mark. Three of those, all by halogens or their atoms, had a stage for which no path to a stable product was found, and the other five were off by 0.8 eV on average (about 80%). These checks, and any counts of repeated searches, are from calculations in our DFT code, another code. The quickest 26 of 28 steps that were searched afresh in both codes had the same sort of outcome, though in one a search found only a part of the path. Their r²SCAN+rVV10 barriers and other energies differed by a mean 0.018 eV (under 2%), and by at most 0.05 eV but for two reaction energies (0.13 and 0.28 eV), whose searches probably found different products. The other 2 weren't compared.", "In a random 44 steps with a whole barrier, a harder search from another seed moved that by a mean 0.04 eV (3%), and lowered no highest saddle by over 0.05 eV, but in two it found only a barrier 0.3 or 0.5 eV (5 or 48%) higher. Of eight with a partial or stray path, it lowered one by 1.05 eV (75% of those barriers' mean). Of 11 with no barrier, it gave a saddle in one. ", "Energies are electronic ones, extrapolated to no smearing, with no zero-point, thermal or entropy terms and no spin–orbit coupling. They hold for this slab and coverage, and the slab's size wasn't varied for this case."], "doubts": ["Some of these results are doubtful; see the notes after them."], "reacting_bonds": {"mechanism_searched": "The reacting Si atom gains F, and the O atom from which it parts gains CH₃.", "site_and_mechanism": "directly", "bonds_to_form": ["Si81–F118", "O78–C114"], "bonds_to_break": ["F118–C114", "Si81–O78"]}, "outcome": "One saddle was found on the path.", "values": [{"quantity": "barrier", "definition": "The energy of the saddle less that of the adsorbed complex. The path itself starts 0.21 eV above the latter, and no barrier between those two was calculated.", "eV": {"r²SCAN+rVV10": 3.32, "CCSD(T) on a cluster": 3.65, "HSE06-D3(BJ)": 3.62, "rev-vdW-DF2": 3.2, "RPBE": 3.69, "ωB97M-V on a cluster": 3.5}, "agreement": "The slab's 3 methods with dispersion span 0.42 eV, or 13% of r²SCAN+rVV10's value.", "zero_point_term_to_add_eV": {"r²SCAN+rVV10": -0.05}}, {"quantity": "saddle's energy from the gas", "definition": "The energy of the saddle less that of the reactants apart. It's negative where the saddle lies below the gas's level.", "eV": {"r²SCAN+rVV10": 2.88, "CCSD(T) on a cluster": 3.25, "HSE06-D3(BJ)": 3.22, "rev-vdW-DF2": 2.8, "RPBE": 3.63, "ωB97M-V on a cluster": 3.11}, "agreement": "The slab's 3 methods with dispersion agree on the sign, and span 0.42 eV, or 15% of r²SCAN+rVV10's value. RPBE, without dispersion, has the same sign as r²SCAN+rVV10.", "zero_point_term_to_add_eV": {"r²SCAN+rVV10": -0.01}}, {"quantity": "reverse barrier", "definition": "The energy of the saddle less that of the path's end.", "eV": {"r²SCAN+rVV10": 2.08, "CCSD(T) on a cluster": 2.37, "HSE06-D3(BJ)": 2.27, "rev-vdW-DF2": 1.87, "RPBE": 1.97, "ωB97M-V on a cluster": 2.23}, "agreement": "The slab's 3 methods with dispersion span 0.40 eV, or 19% of r²SCAN+rVV10's value.", "zero_point_term_to_add_eV": {"r²SCAN+rVV10": -0.12}}, {"quantity": "adsorption energy", "definition": "The energy of the adsorbed complex less that of the reactants apart. It's negative where the gas binds, before it reacts. Only places near the reacting sites were searched.", "eV": {"r²SCAN+rVV10": -0.44, "CCSD(T) on a cluster": -0.4, "HSE06-D3(BJ)": -0.4, "rev-vdW-DF2": -0.4, "RPBE": -0.06, "ωB97M-V on a cluster": -0.4}, "agreement": "The slab's 3 methods with dispersion agree on the sign, and span 0.04 eV, or 9% of r²SCAN+rVV10's value. RPBE, without dispersion, has the same sign as r²SCAN+rVV10.", "zero_point_term_to_add_eV": {"r²SCAN+rVV10": 0.04}}, {"quantity": "reaction energy", "definition": "The energy of the path's end less that of the reactants apart. It's negative where the step releases energy. The product is the minimum in which this path ends, and may not be the lowest.", "eV": {"r²SCAN+rVV10": 0.81, "CCSD(T) on a cluster": 0.89, "HSE06-D3(BJ)": 0.95, "rev-vdW-DF2": 0.93, "RPBE": 1.67, "ωB97M-V on a cluster": 0.88}, "agreement": "The slab's 3 methods with dispersion agree on the sign, and span 0.14 eV, or 17% of r²SCAN+rVV10's value. RPBE, without dispersion, has the same sign as r²SCAN+rVV10.", "zero_point_term_to_add_eV": {"r²SCAN+rVV10": 0.11}}, {"quantity": "reaction energy to the lowest product found", "definition": "The same equation's energy, to the lowest product of a separate search over sites and conformers, which a learned potential proposed and DFT relaxed. No path to that product was calculated. This case's series take this value. Its route or site: directly. In it O57 is bonded to C114 and Si53; Si81 is bonded to F113, F118, O78 and C85; C114 is bonded to H115, H117, H116 and O57; F118 is bonded to Si81.", "eV": {"r²SCAN+rVV10": 0.23, "HSE06-D3(BJ)": 0.4, "rev-vdW-DF2": 0.39, "RPBE": 1.23}, "agreement": "The slab's 3 methods with dispersion agree on the sign, and span 0.17 eV, or 74% of r²SCAN+rVV10's value. RPBE, without dispersion, has the same sign as r²SCAN+rVV10."}], "rate_constants": {"about": "log₁₀ of rates in s⁻¹ over one saddle at one site, by harmonic transition-state theory. Each takes its method's energies, and r²SCAN+rVV10's quantum vibrations of the atoms that the zero-point terms cover, with those under 50 cm⁻¹ raised to that. The spread is that of the methods with dispersion. It isn't the whole error, since tunnelling, other paths, anharmonic motion and the other atoms' entropy are left out. None is given where a barrier is too low for the theory, or from a molecule that the method binds by under 3kT. They haven't been checked against measurements, and aren't rates of growth or etching.", "tables": [{"of": "From the gas over the saddle. It's for a free site and an ideal gas at 1 Torr, and holds while adsorbed molecules mostly desorb again. None is given where they would mostly fill the site.", "rates": [{"celsius": 25, "log10_per_second": {"r²SCAN+rVV10": -47.6, "CCSD(T) on a cluster": -53.9, "HSE06-D3(BJ)": -53.3, "rev-vdW-DF2": -46.3, "RPBE": -60.3, "ωB97M-V on a cluster": -51.4}, "spread_in_decades": 7.6}, {"celsius": 250, "log10_per_second": {"r²SCAN+rVV10": -26.6, "CCSD(T) on a cluster": -30.2, "HSE06-D3(BJ)": -29.9, "rev-vdW-DF2": -25.8, "RPBE": -33.8, "ωB97M-V on a cluster": -28.8}, "spread_in_decades": 4.4}, {"celsius": 600, "log10_per_second": {"r²SCAN+rVV10": -15.2, "CCSD(T) on a cluster": -17.3, "HSE06-D3(BJ)": -17.1, "rev-vdW-DF2": -14.7, "RPBE": -19.5, "ωB97M-V on a cluster": -16.5}, "spread_in_decades": 2.6}]}, {"of": "From the adsorbed complex over the saddle. The molecule can desorb instead, so this doesn't rank gases by how readily they react.", "rates": [{"celsius": 25, "log10_per_second": {"r²SCAN+rVV10": -44.2, "CCSD(T) on a cluster": -49.8, "HSE06-D3(BJ)": -49.2, "rev-vdW-DF2": -42.2, "RPBE": null, "ωB97M-V on a cluster": -47.3}, "spread_in_decades": 7.6}, {"celsius": 250, "log10_per_second": {"r²SCAN+rVV10": -20.5, "CCSD(T) on a cluster": -23.7, "HSE06-D3(BJ)": -23.4, "rev-vdW-DF2": -19.4, "RPBE": null, "ωB97M-V on a cluster": -22.3}, "spread_in_decades": 4.3}, {"celsius": 600, "log10_per_second": {"r²SCAN+rVV10": -7.9, "CCSD(T) on a cluster": -9.8, "HSE06-D3(BJ)": -9.6, "rev-vdW-DF2": -7.2, "RPBE": null, "ωB97M-V on a cluster": -8.9}, "spread_in_decades": 2.6}]}, {"of": "Backwards from the path's end over the saddle.", "rates": [{"celsius": 25, "log10_per_second": {"r²SCAN+rVV10": -20.6, "CCSD(T) on a cluster": -25.5, "HSE06-D3(BJ)": -23.9, "rev-vdW-DF2": -17.2, "RPBE": -18.7, "ωB97M-V on a cluster": -23.2}, "spread_in_decades": 8.3}, {"celsius": 250, "log10_per_second": {"r²SCAN+rVV10": -6.2, "CCSD(T) on a cluster": -8.9, "HSE06-D3(BJ)": -8.0, "rev-vdW-DF2": -4.2, "RPBE": -5.1, "ωB97M-V on a cluster": -7.6}, "spread_in_decades": 4.7}, {"celsius": 600, "log10_per_second": {"r²SCAN+rVV10": 1.6, "CCSD(T) on a cluster": -0.1, "HSE06-D3(BJ)": 0.5, "rev-vdW-DF2": 2.8, "RPBE": 2.3, "ωB97M-V on a cluster": 0.7}, "spread_in_decades": 2.9}]}]}, "states": {"about": "All of these are r²SCAN+rVV10's, unless a key names another method. An atom's number is its place in the cell, and a bonded neighbour is any atom within about 1.3 times the sum of the covalent radii, which at a saddle can be a mere contact. Energies count from the surface before the step, with any arriving gas far away. An imaginary wavenumber is from DFT's curvature along a direction that the optimiser's model gave, so its size is roughly a lower limit. Stiff vibrations are the harmonic ones above 1300 cm⁻¹, of the atoms around the reacting bonds alone. A slab's gap and edges are those of the whole thin slab at its k-points, surface states and underside included, so they aren't the material's own. Where a molecule has no bound empty level, its LUMO is a state of its box. The dipole is the whole cell's, and is positive where its positive end is on top. Bader's charges are from VASP's smooth valence density, in basins that critic2 found, and in tests lay up to 0.23 e from those of our DFT code (about 6% of Si's, and 10% of H's). ", "in_order": [{"state": "the surface before the step", "is": "a minimum", "lengths_Å": {"Si81–O78": 1.62}, "stiff_vibrations_per_cm": [1377, 3018, 3072], "bonded_neighbours_Å": {"O78": "Si54 1.62, Si81 1.62", "Si81": "F113 1.60, O78 1.62, O57 1.62, C85 1.83"}, "bader_charges_e": {"O78": -1.63, "Si81": 3.14}, "gap_eV": {"r²SCAN+rVV10": 6.7, "HSE06-D3(BJ)": 7.75}, "band_edges_from_the_vacuum_eV": {"r²SCAN+rVV10": {"highest_filled": -8.19, "lowest_empty": -1.49}, "HSE06-D3(BJ)": {"highest_filled": -9.1, "lowest_empty": -1.35}}, "dipole_e_Å": -0.02, "angles_deg": {"Si81–O78–Si54": 138}}, {"state": "the arriving gas", "is": "a molecule of CH₃F", "lengths_Å": {"F118–C114": 1.39}, "stiff_vibrations_per_cm": [1467, 1481, 1483, 3018, 3108, 3110], "bonded_neighbours_Å": {"C114": "H117 1.09, H115 1.09, H116 1.09, F118 1.39", "F118": "C114 1.39"}, "bader_charges_e": {"C114": 0.56, "F118": -0.67}, "homo_lumo_gap_eV": {"r²SCAN+rVV10": 8.3, "HSE06-D3(BJ)": 9.04}}, {"state": "the adsorbed complex", "is": "a minimum off the path, the lowest that was found with the gas whole, which may lie at another site", "energy_eV": -0.44, "lengths_Å": {"F118–C114": 1.42, "F118–H102": 1.76, "F118–O98": 2.71}, "bonded_neighbours_Å": {"O98": "H102 0.97, Si74 1.62", "H102": "O98 0.97", "C114": "H116 1.09, H115 1.09, H117 1.09, F118 1.42", "F118": "C114 1.42"}, "bader_charges_e": {"O98": -1.49, "H102": 0.69, "C114": 0.58, "F118": -0.68, "sum over the atoms from the gas": 0.01}, "gap_eV": {"r²SCAN+rVV10": 6.74, "HSE06-D3(BJ)": 7.75}, "dipole_e_Å": 0.05}, {"state": "the path's start", "is": "a minimum", "energy_eV": -0.24, "lengths_Å": {"Si81–F118": 3.13, "O78–C114": 3.79, "F118–C114": 1.4, "Si81–O78": 1.61}}, {"state": "the saddle", "is": "a saddle", "energy_eV": 2.88, "lengths_Å": {"Si81–F118": 1.74, "O78–C114": 2.25, "F118–C114": 2.1, "Si81–O78": 1.77}, "angles_deg": {"C114–F118–Si81": 97, "O78–Si81–F118": 81, "F118–C114–O78": 63, "Si81–O78–C114": 91}, "imaginary_wavenumber_per_cm": 421, "stiff_vibrations_per_cm": [1394, 1439, 1464, 3033, 3080, 3092, 3276, 3308], "bonded_neighbours_Å": {"O78": "Si54 1.64, Si81 1.77", "Si81": "O57 1.66, O78 1.77, F113 1.70, F118 1.74, C85 1.86", "C114": "H116 1.08, H117 1.08, H115 1.08", "F118": "Si81 1.74"}, "bader_charges_e": {"O78": -1.5, "Si81": 3.17, "C114": -0.02, "F118": -0.79, "sum over the atoms from the gas": -0.15}, "gap_eV": {"r²SCAN+rVV10": 2.93, "HSE06-D3(BJ)": 4.12}, "dipole_e_Å": 0.2}, {"state": "the path's end", "is": "a minimum", "energy_eV": 0.81, "lengths_Å": {"Si81–F118": 1.61, "O78–C114": 1.45, "F118–C114": 2.65, "Si81–O78": 2.71}, "bonded_neighbours_Å": {"O78": "C114 1.45, Si54 1.64", "Si81": "F113 1.61, F118 1.61, O57 1.62, C85 1.84", "C114": "H117 1.08, H116 1.09, H115 1.09, O78 1.45", "F118": "Si81 1.61"}, "bader_charges_e": {"O78": -1.38, "Si81": 3.13, "C114": 0.42, "F118": -0.85, "sum over the atoms from the gas": -0.28}, "gap_eV": {"r²SCAN+rVV10": 6.24, "HSE06-D3(BJ)": 7.26}, "dipole_e_Å": 0.05}]}, "structures": {"about": "Positions in Å of the reacting groups and the atoms that hold them, with the vacuum along +z. The minima and saddles are r²SCAN+rVV10's. The slab is periodic in its plane, so two bonded atoms may be printed a cell apart.", "the path's start": "Si54 4.57 0.38 11.29; O57 7.30 -1.58 11.58; O78 5.74 0.37 12.41; Si81 7.03 -0.52 12.78; C85 8.47 0.52 13.19; F113 6.61 -1.46 14.02; C114 6.12 2.30 15.65; H115 5.10 2.60 15.88; H116 6.46 2.81 14.75; H117 6.80 2.51 16.49; F118 6.14 0.92 15.41", "the saddle": "Si54 4.76 0.40 11.36; O57 7.27 -1.57 11.66; O78 6.04 0.46 12.39; Si81 7.18 -0.71 13.07; C85 8.63 0.44 13.28; F113 7.71 -2.04 13.98; C114 5.84 1.48 14.38; H115 4.77 1.33 14.48; H116 6.21 2.20 13.67; H117 6.45 1.26 15.24; F118 6.07 -0.61 14.40", "the path's end": "Si54 4.68 0.44 11.37; O57 7.51 -1.81 11.97; O78 5.86 0.58 12.50; Si81 7.78 -1.10 13.40; C85 8.54 0.57 13.32; F113 8.76 -1.93 14.36; C114 5.50 1.04 13.83; H115 4.52 0.66 14.13; H116 5.51 2.12 13.87; H117 6.22 0.68 14.55; F118 6.43 -1.41 14.22"}, "notes_on_the_results": {"doubts": ["Another proposed path, which might be lower, came to nothing in DFT. It reacted in another way first."]}, "run_times": ["relaxations with the learned potential PET-MAD and D3(BJ) (113 atoms): 54 s on 8 vCPUs (Intel Xeon).", "search for the lowest product with the learned potential PET-MAD and D3(BJ) (118 atoms): 603 s on 16 vCPUs (AMD EPYC).", "search for the step's paths with the learned potential PET-MAD and D3(BJ) (118 atoms): 8,834 s on 16 vCPUs (AMD EPYC).", "starts for a second search with the learned potential PET-MAD and D3(BJ) (118 atoms): 369 s on 8 vCPUs (AMD EPYC).", "searches for saddles and their ends with a learned potential, and not DFT (118 atoms): 143 s on one shared H100.", "single points on a second search's paths with the learned potential PET-MAD and D3(BJ) (118 atoms): 126 s on 4 vCPUs (AMD EPYC).", "first guesses at the step's saddles with the learned potential PET-MAD and D3(BJ) (118 atoms): 438 s on 16 vCPUs (AMD EPYC).", "relaxations with a learned potential, and not DFT (118 atoms): 66 s on one shared H100.", "checks of the proposed structures with the learned potential PET-MAD and D3(BJ) (118 atoms): 26 s on 8 vCPUs (AMD EPYC).", "single points of a molecule or a capped cluster in HSE06-D3(BJ), ωB97M-V, r²SCAN+rVV10, in a triple-zeta basis, in PySCF, 5 runs (5 to 18 atoms): 17 to 153 s each on 8 vCPUs (AMD EPYC).", "CCSD(T) of a molecule or a capped cluster in a triple-zeta basis, with MP2 in a quadruple-zeta one, in PySCF, 2 runs (5 to 13 atoms): 13 to 127 s each on 8 vCPUs (AMD EPYC).", "CCSD(T) of a molecule or a capped cluster in a triple-zeta basis, with MP2 in a quadruple-zeta one, in PySCF, 3 runs (18 atoms): 384 to 452 s each on 16 vCPUs (AMD EPYC)."]}